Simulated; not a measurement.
{"formula": "CaIrCl6", "space_group": "C2/m", "property": "band gap", "method": {"name": "HSE06, without phonons or spin–orbit coupling", "program": "The DFT code (and the DFT code for the ground state's spin–orbit coupling)", "known_error": "In our one test on a magnet of a 4d or 5d metal HSE06's gap was about 2 eV wider than the measured one, and in 44 magnetic insulators of 3d metals it missed by 0.7 eV on average."}, "notes": ["Whether the gap is direct is judged in the zone of the magnetic cell, which is twice as large as the crystal's primitive cell and folds its bands.", "HSE06 with spin–orbit coupling isn't set up here for magnets.", "Spin–orbit coupling, which is left out, may change this gap.", "An atomic sphere holds only a third to three quarters of a 4d or 5d ion's spin.", "The remaining notes are on the crystal's structure and ground state.", "The magnetic orders were compared without spin–orbit coupling, which is strong on Ir, and can change which is lowest.", "r²SCAN+rVV10 can choose the wrong magnetic order, or give one to a crystal that really has none."], "caution": "The crystal's structure or ground state is in some doubt; see the notes after the results.", "structure": {"cell": {"a": 7.726, "b": 9.499, "c": 6.722, "beta": 114.44}, "sites": [["Ca", "2a", 0, 0, 0], ["Ir", "2c", 0, 0, 0.5], ["Cl", "4i", 0.2697, 0, 0.4343], ["Cl", "8j", 0.132, 0.1733, 0.7694]], "relaxed_in": "r²SCAN+rVV10", "starting_structure": "a calculated one from the Alexandria database"}, "values": {"band_gap_eV": 1.48, "gap_type": "indirect", "least_direct_gap_eV": 1.52, "band_gap_with_spin_orbit_eV": null, "sizes_of_the_largest_moments_within_atomic_spheres_μB": {"Ir": 0.58}}, "ground_state": {"method": "r²SCAN+rVV10", "program": "The DFT code, and the DFT code for spin–orbit coupling, in r²SCAN's locally collinear form", "energy_above_hull_meV_per_atom": 62, "band_gap_eV": 0.35, "band_gap_with_spin_orbit_eV": 0.41, "magnetic_order": "antiferromagnetic", "kind_of_order_is_decided_in_this_method": false}, "notes_on_the_results": {"notes": ["The remaining notes are on the crystal's structure and ground state.", "The magnetic order is undecided, since the lowest states are too close to rank with confidence.", "The gap depends on the order: in r²SCAN+rVV10 and on the same k-points, another state, with a net moment of 1.0 μB per formula unit, has a gap that is 0.16 eV narrower.", "Spin–orbit coupling takes the ground state's largest spin moment from 0.51 to 0.28 μB.", "The two runs' gaps are 0.43 eV with the coupling and 0.36 eV without it, and the gap that is given adds that change to the ground state's own. The spins' common axis was held where it started, and another may be lower in energy.", "With spin–orbit coupling, Ir's spin density can point many ways within each atom, and r²SCAN has no unique form for that. The run with it takes the locally collinear form, which follows the spin's direction at each point. The gap and Ir's spin can depend strongly on that choice, and on the code. The projected form, which is the DFT code's default and takes only the spin along one axis, tends to give narrower gaps, and the multicollinear form wider ones. None is known to be the most accurate."]}, "run_times": {"this_property": ["HSE06 single point with band energies (16 atoms, 18 k-points, bands at 6 k-points, spin-polarised): 1.7 min on 16 vCPUs (Intel Xeon)."]}}